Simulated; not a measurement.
{"formula": "TlS", "space_group": "I4/mcm", "property": "electric field gradients and quadrupole couplings", "method": {"name": "r²SCAN+rVV10", "program": "dft", "known_error": "In our tests on 74 crystals, 83 quadrupole couplings of various elements lay typically 10% from the measured ones, and within 25% four times in five, though small ones can be far off."}, "notes": ["The gradients are for atoms at rest. Vzz is the tensor's principal value of largest size. A coupling is the size of eQVzz/h, for the isotope's tabulated quadrupole moment Q (Stone, IAEA, INDC(NDS)-0833, 2021). A site's number counts its element's sites in the structure's order.", "Spin–orbit coupling is left out, which can move the gradients at and beside Tl. In our tests it moved some heavy elements' by next to nothing, and Bi's in Bi₂Se₃ by over half.", "We haven't compared a gradient at Tl1 and Tl2 with measurement, so the known error doesn't cover it.", "The remaining notes are on the crystal's structure and ground state.", "Without spin–orbit coupling, a narrow gap in r²SCAN+rVV10 of a compound of Sb, Te, Hg or Tl can be too wide as well as too narrow."], "values": {"sites": {"Tl1": {"Vzz_1e21_V_per_m2": 2.27, "asymmetry": 0.0}, "Tl2": {"Vzz_1e21_V_per_m2": -11.6, "asymmetry": 0.0}, "S": {"Vzz_1e21_V_per_m2": -11.3, "asymmetry": 0.52, "Vzz_axis": "at right angles to c", "isotope": "33S", "quadrupole_coupling_size_MHz": 19.0, "highest_NQR_line_MHz": 9.91}}}, "structure": {"cell": {"a": 7.761, "c": 6.855}, "sites": [["Tl", "4a", 0, 0, 0.25], ["Tl", "4b", 0, 0.5, 0.25], ["S", "8h", 0.1745, 0.6745, 0]], "relaxed_in": "r²SCAN+rVV10", "starting_structure": "a measured one from the Crystallography Open Database"}, "ground_state": {"method": "r²SCAN+rVV10", "program": "dft", "energy_above_hull_meV_per_atom": 0, "magnetic_order": "none"}, "notes_on_the_results": {"notes": ["By Löwdin's projections, S's p orbital along the axis of Vzz holds 1.68 electrons, and the two across it 1.43 each on average. These counts move charge from anions to cations, so they compare only between sites with like neighbours, and to about 0.03 electron. In our tests such counts followed large changes of a gradient, but not always those of about 10%."]}, "run_times": {"this_property": ["r²SCAN+rVV10 single point with electric field gradients (8 atoms, 192 k-points): 11 s on 4 vCPUs (AMD EPYC).", "r²SCAN+rVV10 single point (8 atoms, 192 k-points): 12 s on 4 vCPUs (AMD EPYC).", "Together these used 92 vCPU-seconds."]}}